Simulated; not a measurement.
{"material": "amorphous As₃₄Ga₂₄Se₄₂", "nominal_atomic_percent": {"As": 34.0, "Ga": 24.0, "Se": 42.0}, "how_its_cells_were_made": "A learned potential (a NEP) cooled 6 melts of about 100 atoms (starting temperature 1200 K) at 0.7 K/ps, under 0.3 GPa, and another, PET-MAD, annealed them. VASP, in r²SCAN+rVV10 without spin, then relaxed each glass's atoms and volume at 0 K. The melts were cooled under a load, which was chosen to bring six trial glasses near their measured densities. So fast a quench leaves more disorder than a real glass has, and the composition may really crystallise or unmix.", "cell": "Number 3 of 6. One cell's values scatter about the glass's.", "atoms_in_the_cell": {"As": 34, "Ga": 24, "Se": 42}, "structure": {"method": "A learned potential's quench, last relaxed in r²SCAN+rVV10 by our DFT code.", "cubic_cell_side_angstrom": 13.875, "positions_angstrom": {"As": [[1.78, 2.4, 7.4], [11.69, 3.68, 1.91], [12.25, 7.12, 1.33], [10.56, 12.7, 11.37], [1.02, 12.67, 7.95], [0.72, 10.3, 4.99], [8.58, 0.3, 10.99], [1.49, 6.22, 8.19], [13.29, 11.09, 6.95], [3.06, 7.91, 7.18], [0.13, 11.62, 11.07], [1.21, 13.31, 0.4], [7.22, 12.4, 12.14], [1.79, 11.33, 12.91], [0.98, 4.94, 0.56], [3.49, 13.66, 10.39], [12.39, 4.73, 10.21], [13.57, 6.61, 13.14], [2.38, 9.59, 8.82], [0.66, 3.46, 10.95], [13.66, 9.08, 1.87], [13.4, 5.33, 2.61], [12.47, 9.49, 3.98], [0.57, 2.78, 13.34], [12.76, 13.59, 12.04], [0.78, 1.48, 9.48], [12.64, 12.98, 0.52], [12.0, 2.99, 13.43], [13.48, 7.48, 7.18], [13.77, 9.41, 8.63], [0.84, 0.41, 6.07], [2.99, 11.44, 7.28], [11.6, 5.25, 12.49], [1.29, 7.94, 5.44]], "Ga": [[5.91, 6.84, 2.95], [7.41, 0.04, 0.19], [2.6, 4.96, 10.96], [5.7, 5.86, 11.27], [8.2, 5.42, 9.04], [9.61, 10.3, 8.85], [4.31, 2.64, 5.17], [5.81, 10.39, 3.12], [6.18, 5.31, 6.52], [12.61, 2.19, 8.25], [9.4, 11.29, 2.39], [6.19, 3.04, 2.16], [3.33, 5.77, 0.61], [9.49, 11.17, 5.54], [5.23, 2.79, 8.97], [3.91, 0.02, 2.72], [10.93, 5.1, 6.34], [11.96, 2.37, 5.04], [12.4, 10.53, 0.32], [9.15, 4.67, 3.67], [5.36, 8.58, 0.06], [7.31, 13.72, 4.31], [9.12, 10.86, 12.35], [7.05, 8.88, 9.95]], "Se": [[10.39, 9.38, 6.8], [6.95, 7.23, 8.01], [10.4, 6.15, 8.4], [10.98, 6.25, 4.21], [13.12, 3.98, 6.52], [2.16, 12.29, 2.33], [11.4, 11.7, 3.83], [9.71, 3.09, 5.5], [9.97, 9.9, 0.54], [5.26, 1.37, 10.89], [7.92, 5.15, 11.36], [7.07, 7.18, 0.9], [8.65, 13.28, 6.21], [6.59, 2.24, 4.46], [12.74, 1.77, 2.92], [8.65, 1.73, 12.9], [11.01, 2.78, 9.88], [3.95, 4.9, 5.85], [8.37, 3.8, 1.58], [4.03, 1.4, 7.3], [4.5, 4.86, 2.54], [11.1, 12.19, 9.14], [5.21, 8.27, 11.4], [9.37, 8.87, 10.89], [2.71, 1.88, 3.65], [12.77, 9.78, 11.94], [7.3, 10.87, 8.72], [4.22, 4.47, 12.69], [5.21, 12.51, 4.3], [4.35, 5.04, 9.3], [7.52, 6.2, 4.71], [5.25, 1.13, 0.91], [8.13, 9.91, 3.86], [7.27, 3.46, 7.78], [4.67, 12.35, 8.75], [8.72, 13.62, 2.28], [3.95, 12.08, 12.18], [3.05, 8.07, 0.41], [12.26, 0.46, 6.53], [5.78, 10.84, 0.77], [4.57, 8.55, 3.96], [1.43, 7.0, 10.48]]}}, "density": {"method": "The volume that VASP's r²SCAN+rVV10 gave after the learned potential's quench.", "known_error": "It was about 4% under the measured density in 32 chalcogenide glasses and films.", "g_per_cm3": 4.69}, "thermal_conductivity": {"method": "Calculated by the harmonic theory of Allen and Feldman, in r²SCAN+rVV10 without spin, by our plane-wave PAW DFT code. That relaxed the cell's atoms again at its volume, to 0.003 eV/Å, and found its force constants by perturbation theory, at 420 eV and Γ. They were interpolated to 4×4×4 wavevectors. The long-ranged forces of the Born charges are left out in this cell, where the filled and empty levels at that k-point, which may be a defect's, lie within 0.5 eV, and the levels there are smeared by 0.05 eV. A mode's diffusivity sums its couplings to the others by the heat flux, and we gave that sum's delta function a Gaussian's standard deviation of 0.5 meV, which is four spacings of the lower half of the modes. The modes have Bose–Einstein statistics, and the structure is frozen at every temperature. Anharmonicity, the long free paths of sound waves, any electrons' heat and a film's interfaces are left out.", "known_error": "It usually reads low, and it failed its check on changes. For about 35 chalcogenide glasses and films at room temperature, it gave a median of about 0.75 of the measured value, and 0.6 to 1.15 for eight in ten. Most bulk selenides read about 0.7, as did Ge₂Sb₂Te₅, the best-measured film, while one laboratory's films and two Te-rich glasses mostly read high. It followed the changes among bulk Ge–Ga–Se glasses, but among like tellurides it did worse than assuming none. Other temperatures are unchecked, and many such glasses soften or crystallise below 600 K.", "at_300_k_w_per_m_k": 0.189, "along_x_y_and_z_at_300_k_w_per_m_k": [0.18, 0.174, 0.212], "by_temperature_w_per_m_k": {"100 K": 0.165, "150 K": 0.178, "200 K": 0.184, "250 K": 0.187, "300 K": 0.189, "400 K": 0.191, "500 K": 0.191, "600 K": 0.192}}, "run_times": ["r²SCAN+rVV10 relaxation, perturbation theory and Allen–Feldman sums in our DFT code (100 atoms): 3,053 s on 16 vCPUs (AMD EPYC)."]}